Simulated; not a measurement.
{"formula": "NiPtCl6", "space_group": "P-31c", "property": "magnetic ground state among collinear orders", "method": {"name": "r²SCAN+U+rVV10 (U = 2.4 eV on Ni)", "program": "dft", "known_error": "On oxides and halides with a U in our tests, it told rightly whether a magnet has a net moment or is an antiferromagnet in 158 of 184, missed measured ordered moments by 0.3 μB on average, and gave an order to 10 of 11 that really have none. Its competing phases and elements may have used any of our builds. Put on one zero, their energies agreed within 0.13 meV per atom in nine of ten, but about one magnetic run in fifty ended in another state."}, "notes": ["The moments are spins alone, and a site's is that within a sphere whose radius is about 0.4 of its atom's shortest bond.", "The values with spin–orbit coupling rest on a further run, with no atom moved and the spins started along c. All the others leave it out.", "In our tests on five chlorides and bromides, the gap in r²SCAN with a U was up to 1.5 eV too narrow."], "caution": "Some of these results are doubtful; see the notes after them.", "values": {"magnetic_order": "antiferromagnetic", "kind_of_order_is_decided_in_this_method": true, "net_moment_μB_per_formula_unit": 0.0, "site_moments_μB": {"Ni": [1.67, -1.67], "Cl": [0.04, -0.04]}, "with_spin_orbit": {"sizes_of_spin_moments_μB": {"Ni": 1.67}}, "without_it_on_the_same_k_points": {"sizes_of_spin_moments_μB": {"Ni": 1.67}}, "list_of_orders": [{"order": "the ground state's order (spins opposed in all of the Ni–Ni pairs at 5.67 Å and none at 6.01 Å)", "energy_meV_per_magnetic_atom": -1.4}, {"order": "spins opposed in none of the Ni–Ni pairs at 5.67 Å and 2/3 at 6.01 Å", "energy_meV_per_magnetic_atom": -1.0}, {"order": "spins opposed in half of the Ni–Ni pairs at 5.67 Å and none at 6.01 Å", "energy_meV_per_magnetic_atom": -0.7}, {"order": "spins opposed in half of the Ni–Ni pairs at 5.67 Å and 2/3 at 6.01 Å", "energy_meV_per_magnetic_atom": -0.7}, {"order": "parallel spins", "energy_meV_per_magnetic_atom": 0}]}, "structure": {"cell": {"a": 6.008, "c": 11.333}, "sites": [["Ni", "2a", 0, 0, 0.25], ["Pt", "2c", "1/3", "2/3", 0.25], ["Cl", "12i", 0.0217, 0.3425, 0.1323]], "relaxed_in": "r²SCAN+U+rVV10 (U = 2.4 eV on Ni)", "starting_structure": "a guess, made by putting other elements into another crystal's structure, and relaxing or resizing it with learned potentials"}, "ground_state": {"method": "r²SCAN+U+rVV10", "program": "dft", "energy_above_hull_meV_per_atom": 0}, "notes_on_the_results": {"notes": ["By their coarse meshes of k-points, the list's energies can be several meV off.", "Spins are opposed in all of the Ni–Ni pairs at 5.67 Å and in none at 6.01 Å. The spins form alternating (001) layers, 5.7 Å apart.", "This is the lowest state found from 12 collinear starts. The list's distances and energies, per Ni, are from rougher runs with fewer k-points, on the structure relaxed from parallel spins. With the full k-points, and relaxed only where that promised a gain, this state lies 1.4 meV per Ni below parallel spins. Relaxing this order promised next to no gain, so its structure is the one to which the parallel start relaxed. The list leaves out further states, from −0.4 up."]}}